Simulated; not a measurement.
{"formula": "PbRuTeO6", "space_group": "P312", "property": "band gap", "method": {"name": "HSE06, without phonons or spin–orbit coupling", "program": "dft", "known_error": "In our one test on a magnet of a 4d or 5d metal HSE06's gap was about 2 eV wider than the measured one, and in 44 magnetic insulators of 3d metals it missed by 0.7 eV on average."}, "notes": ["Whether the gap is direct is judged in the zone of the magnetic cell, which is twice as large as the crystal's primitive cell and folds its bands.", "Spin–orbit coupling, which is left out, may change this gap.", "The remaining notes are on the crystal's structure and ground state.", "The magnetic orders were compared without spin–orbit coupling, which is strong on Ru, and can change which is lowest.", "r²SCAN can choose the wrong magnetic order, or give one to a crystal that really has none."], "caution": "Some of these results are doubtful; see the notes after them.", "values": {"band_gap_eV": 1.99, "gap_type": "direct", "least_direct_gap_eV": 1.99, "band_gap_with_spin_orbit_eV": null}, "structure": {"cell": {"a": 5.259, "c": 5.36}, "sites": [["Pb", "1a", 0, 0, 0], ["Ru", "1d", "1/3", "2/3", 0.5], ["Te", "1f", "2/3", "1/3", 0.5], ["O", "6l", 0.3845, 0.0059, 0.7039]], "relaxed_in": "r²SCAN", "starting_structure": "a calculated one from the Alexandria database"}, "ground_state": {"method": "r²SCAN", "program": "dft", "energy_above_hull_meV_per_atom": 5, "band_gap_eV": 0.53, "band_gap_with_spin_orbit_eV": 0.45, "magnetic_order": "antiferromagnetic"}, "notes_on_the_results": {"notes": ["HSE06 can hold up moments and open a false gap in a compound of a 4d or 5d metal that is really a metal, as many ruthenates and molybdates are.", "HSE06 with spin–orbit coupling isn't set up here for magnets. The change that the coupling makes in r²SCAN would leave a gap of 1.90 eV, but what it does to this partly filled shell there needn't hold in HSE06."]}, "run_times": {"this_property": ["HSE06 single point with band energies (18 atoms, 32 k-points, bands at 2 k-points, spin-polarised): 74 s on 16 vCPUs (Intel Xeon)."]}}